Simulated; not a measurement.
{"formula": "C12H12CdN4O5S", "space_group": "P-1", "property": "relaxed structure and formation energy", "method": {"name": "r²SCAN+rVV10", "program": "dft", "known_error": "On molecular and organic crystals with hydrogen in our tests, none with a Hubbard U, it put 14 formation energies 0.1 eV per atom below their measured enthalpies, and made volumes 5% too small, on average. Its competing phases and elements may have used any of our builds. Put on one zero, their energies agreed within 0.13 meV per atom in nine of ten, but about one magnetic run in fifty ended in another state."}, "notes": ["The hull is built from a list of measured and predicted phases of these elements, in the same method. Most of those were relaxed by a learned potential and then loosely by DFT, which in a few left the potential's cell as it was.", "The formation energy leaves out zero-point energy, which matters with so much hydrogen, and in our tests those of compounds rich in N–H bonds lay 0.06 to 0.19 eV per atom below their measured enthalpies.", "An organic compound can lie far above the hull and still keep, since its bonds change only over high barriers.", "The groups are judged by their atoms' distances, and leave out bonds to metals.", "A label such as C1 counts that element's sites, in the structure's order.", "The formation energy is relative to hcp Cd, graphite, O₂ molecules, N₂ molecules, H₂ molecules and orthorhombic S₈.", "Our list of phases has no other structure of this formula, so none was compared.", "The gap in r²SCAN+rVV10 is typically 20 to 30% too narrow, by our tests."], "structure": {"cell": {"a": 7.525, "b": 10.51, "c": 10.694, "alpha": 103.72, "beta": 101.75, "gamma": 107.35}, "sites": [["Cd", "2i", 0.2168, 0.1329, 0.2398], ["C", "2i", 0.0277, 0.156, 0.4944], ["C", "2i", 0.1965, 0.5387, 0.6404], ["C", "2i", 0.1969, 0.3448, 0.0995], ["C", "2i", 0.2303, 0.4863, 0.0863], ["C", "2i", 0.2581, 0.8745, 0.161], ["C", "2i", 0.2638, 0.733, 0.1162], ["C", "2i", 0.275, 0.2203, 0.6753], ["C", "2i", 0.3011, 0.5359, -0.009], ["C", "2i", 0.3221, 0.6767, 0.0088], ["C", "2i", 0.3408, 0.2227, 0.5652], ["C", "2i", 0.3178, 0.7692, 0.7268], ["C", "2i", 0.3877, 0.588, 0.6435], ["O", "2i", 0.1121, 0.9864, 0.8633], ["O", "2i", 0.1494, 0.3235, 0.2031], ["O", "2i", 0.2184, 0.9131, 0.2702], ["O", "2i", 0.2234, 0.2565, 0.0116], ["O", "2i", 0.2929, 0.9545, 0.0903], ["N", "2i", 0.0766, 0.1785, 0.6279], ["N", "2i", 0.1546, 0.6549, 0.6926], ["N", "2i", 0.185, 0.183, 0.4528], ["N", "2i", 0.4618, 0.7322, 0.6976], ["H", "2i", 0.0235, 0.8421, 0.3195], ["H", "2i", 0.0295, 0.6543, 0.7176], ["H", "2i", 0.121, 0.8827, 0.5686], ["H", "2i", 0.0895, 0.4338, 0.6069], ["H", "2i", 0.1462, 0.0862, 0.913], ["H", "2i", 0.1675, 0.9518, 0.9335], ["H", "2i", 0.3362, 0.4712, 0.9122], ["H", "2i", 0.3486, 0.2434, 0.7802], ["H", "2i", 0.3814, 0.7379, 0.9488], ["H", "2i", 0.3282, 0.8749, 0.7749], ["H", "2i", 0.477, 0.5304, 0.6132], ["H", "2i", 0.4877, 0.2493, 0.559], ["S", "2i", 0.1892, 0.6135, 0.1977]], "relaxed_in": "r²SCAN+rVV10", "before_relaxation": {"source": "a measured one from the Crystallography Open Database", "space_group": "P-1", "cell": {"a": 7.749, "b": 10.577, "c": 10.947, "alpha": 103.71, "beta": 101.57, "gamma": 108.43}, "sites": [["Cd", "2i", 0.2155, 0.1317, 0.242], ["C", "2i", 0.0363, 0.1639, 0.4944], ["C", "2i", 0.1985, 0.5528, 0.638], ["C", "2i", 0.1985, 0.3449, 0.1212], ["C", "2i", 0.2286, 0.4832, 0.0998], ["C", "2i", 0.2438, 0.8691, 0.1598], ["C", "2i", 0.255, 0.7282, 0.1211], ["C", "2i", 0.2646, 0.217, 0.6624], ["C", "2i", 0.2954, 0.5263, 0.0019], ["C", "2i", 0.3111, 0.6694, 0.0178], ["C", "2i", 0.3338, 0.2176, 0.563], ["C", "2i", 0.3371, 0.7813, 0.738], ["C", "2i", 0.381, 0.5982, 0.6423], ["O", "2i", 0.1113, 0.9876, 0.8667], ["O", "2i", 0.1526, 0.3269, 0.2207], ["O", "2i", 0.1993, 0.9063, 0.2621], ["O", "2i", 0.2263, 0.2568, 0.0406], ["O", "2i", 0.2784, 0.9456, 0.09], ["N", "2i", 0.0766, 0.1798, 0.6174], ["N", "2i", 0.1727, 0.6689, 0.7017], ["N", "2i", 0.1869, 0.1785, 0.4484], ["N", "2i", 0.4668, 0.74, 0.6979], ["H", "2i", 0.0026, 0.8314, 0.3373], ["H", "2i", 0.0683, 0.6704, 0.7165], ["H", "2i", 0.0854, 0.8559, 0.5581], ["H", "2i", 0.108, 0.4613, 0.5996], ["H", "2i", 0.132, 0.073, 0.904], ["H", "2i", 0.142, 0.951, 0.925], ["H", "2i", 0.3255, 0.4714, 0.9361], ["H", "2i", 0.3344, 0.2389, 0.7495], ["H", "2i", 0.3555, 0.7179, 0.9626], ["H", "2i", 0.3567, 0.8732, 0.7838], ["H", "2i", 0.4419, 0.5401, 0.6111], ["H", "2i", 0.4618, 0.2406, 0.5683], ["S", "2i", 0.186, 0.6113, 0.2039]]}}, "values": {"formation_energy_eV_per_atom": -0.365, "energy_above_hull_meV_per_atom": 203, "cohesive_energy_eV_per_atom": 4.89, "band_gap_eV": 3.03, "gap_is_direct": true, "least_direct_gap_eV": 3.03, "density_g_per_cm3": 1.94, "volume_Å3_per_atom": 10.7, "magnetic_order": "none", "covalent_groups_of_non_metals_per_formula_unit": {"C3H4N2": 2, "C6H2O4S": 1, "H2O": 1}, "dimensions_of_bonding": 1, "is_polar": false, "nearest_neighbours_Å": {"O–H": 0.98, "N–H": 1.03, "C–H": 1.08, "C–O": 1.25, "C–N": 1.32, "C–C": 1.37, "C–S": 1.72, "Cd–N": 2.27}, "neighbours": {"Cd": "2 N at 2.27 and 2.29 Å and 4 O at 2.30 to 2.45 Å", "C1 and C11": "1 H at 1.08 Å and 2 N at 1.32 to 1.35 Å (N–C–N 110 to 111°)", "C2, C7, C10 and C12": "1 H at 1.08 Å, 1 C at 1.37 Å and 1 N at 1.37 to 1.38 Å (C–C–N 106 to 109°)", "C3 and C5": "2 O at 1.25 to 1.28 Å (122 to 125° apart) and 1 C at 1.47 to 1.48 Å", "C4 and C6": "2 C at 1.38 to 1.48 Å (127 to 128° apart) and 1 S at 1.72 Å", "C8 and C9": "1 H at 1.08 Å and 2 C at 1.38 to 1.40 Å (C–C–C 113°)", "O1": "2 H at 0.98 Å (102° apart) and 1 Cd at 2.30 Å", "O2, O3 and O5": "1 C at 1.26 to 1.28 Å and 1 Cd at 2.31 to 2.45 Å (C–O–Cd 91 to 109°)", "O4": "1 C at 1.25 Å", "N1 and N2": "1 H at 1.03 Å and 2 C at 1.34 to 1.37 Å (C–N–C 108°)", "N3 and N4": "2 C at 1.32 to 1.38 Å (106 to 107° apart) and 1 Cd at 2.27 to 2.29 Å", "H1": "1 N at 1.03 Å, facing 1 O at 1.68 Å (N–H···O 165°)", "H2": "1 N at 1.03 Å, facing 1 O at 1.77 Å (N–H···O 167°)", "H3, H4, H7, H8, H9, H10, H11 and H12": "1 C at 1.08 Å", "H5 and H6": "1 O at 0.98 Å, facing 1 O at 1.70 to 1.74 Å (O–H···O 159 to 174°)", "S": "2 C at 1.72 Å (92° apart)"}, "lowest_mixture_of_other_formulas": [{"formula": "NH4CH2O2N", "space_group": "Ibam", "share_of_atoms": 0.432, "formation_energy_eV_per_atom": -0.731, "structure_is_from": "the Materials Project"}, {"formula": "C", "share_of_atoms": 0.282}, {"formula": "NH4HCO3", "space_group": "Pccn", "share_of_atoms": 0.214, "formation_energy_eV_per_atom": -0.965, "structure_is_from": "the Materials Project"}, {"formula": "CdS", "space_group": "P6_3mc", "share_of_atoms": 0.057, "formation_energy_eV_per_atom": -0.786, "structure_is_from": "the Materials Project"}, {"formula": "N2", "space_group": "P4_2/mnm", "share_of_atoms": 0.014, "formation_energy_eV_per_atom": -0.047, "structure_is_from": "the Materials Project"}], "energy_above_that_mixture_meV_per_atom": 203}, "measured": ["Measured at 295 K: a = 7.749 Å, b = 10.577 Å, c = 10.947 Å, α = 103.71°, β = 101.57° and γ = 108.43° (Deng et al., Acta Crystallographica E, 2006; COD 2207854). The relaxed volume is 5.1% smaller. In the measured cell, the relaxed fractional coordinates put the farthest atom 0.33 Å from its measured place. One C atom's 2 nearest O in the measured crystal lie at a mean of 1.24 Å, and in the relaxed one the same atoms lie at a mean of 1.26 Å. Either the calculation or the measurement may be at fault, since published coordinates are often much less sure than the cell."], "notes_on_the_results": {"notes": ["DFT reaches this structure both by itself and after a learned potential has taken the relaxation's first steps. No distortion of lower symmetry was looked for, except any that an order of spins or orbitals brings, so the crystal may be unstable against one.", "Its volume ends 5% smaller than in the measured structure from which it began. The calculation leaves out thermal and zero-point expansion.", "The strongest bonds, judged by their lengths, form chains, and the shortest contact between those is O–H at 1.68 Å. Between atoms other than H it is O–O at 2.68 Å.", "No moments survive from a start with parallel spins.", "The band gap is direct, at the zone-boundary point k = (0, 0, 0.5). Here k is in the reciprocal axes of the conventional cell."]}, "run_times": {"relaxation_and_ground_state": ["The learned potential PET-MAD, first guess at the structure, which DFT may not use (70 atoms): 74 s on 4 vCPUs (AMD EPYC).", "r²SCAN+rVV10 single point, 2 runs (70 atoms, spin-polarised): 21 s (12 k-points) and 22 s (18 k-points) on 16 vCPUs (AMD EPYC).", "r²SCAN+rVV10 relaxation, 4 runs (70 atoms): from 26 s (12 k-points, 6 steps) to 61 s (12 k-points, 15 steps) on 16 vCPUs (AMD EPYC), summing to 2.8 min.", "r²SCAN+rVV10 single point with band energies, 2 runs (70 atoms, 18 k-points): 18 s (bands at 15 k-points) and 39 s (bands at 65 k-points) on 16 vCPUs (AMD EPYC).", "Together these used 76 vCPU-minutes."]}}